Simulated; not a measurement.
{"formula": "C18H32Cl2CoN12O4", "space_group": "P-1", "property": "magnetic ground state among collinear orders", "method": {"name": "r²SCAN+rVV10", "program": "dft", "known_error": "On insulators without a U in our tests, it told rightly whether a magnet has a net moment or is an antiferromagnet in 124 of 135, missed measured ordered moments by 0.4 μB on average, and gave an order to 9 of 22 that really have none. Its competing phases and elements may have used any of our builds. Put on one zero, their energies agreed within 0.13 meV per atom in nine of ten, but about one magnetic run in fifty ended in another state."}, "notes": ["The moments are spins alone, and a site's is that within a sphere whose radius is about 0.4 of its atom's shortest bond.", "Without a U, the gap in r²SCAN+rVV10 of a compound with moments on an open d shell can be several times too narrow."], "caution": "Some of these results are doubtful; see the notes after them.", "values": {"magnetic_order": "ferromagnetic", "kind_of_order_is_decided_in_this_method": false, "net_moment_μB_per_formula_unit": 3.0, "magnetisation_T": 0.053, "site_moments_μB": {"Co": 2.59}}, "structure": {"cell": {"a": 8.672, "b": 8.264, "c": 10.424, "alpha": 80.69, "beta": 85.55, "gamma": 64.52}, "sites": [["Co", "1a", 0, 0, 0], ["C", "2i", 0.0468, 0.458, 0.7695], ["C", "2i", 0.0838, 0.33, 0.8777], ["C", "2i", 0.1299, 0.6712, 0.2146], ["C", "2i", 0.2021, 0.0728, 0.1964], ["C", "2i", 0.2354, 0.9282, 0.754], ["C", "2i", 0.2726, 0.6701, 0.8647], ["C", "2i", 0.3852, 0.8638, 0.0929], ["C", "2i", 0.3855, 0.6339, 0.7624], ["C", "2i", 0.47, 0.8736, 0.1947], ["O", "2i", 0.015, 0.819, 0.5371], ["O", "2i", 0.3438, 0.6219, 0.4494], ["N", "2i", 0.027, 0.7509, 0.1135], ["N", "2i", 0.0887, 0.5452, 0.2874], ["N", "2i", 0.179, 0.8545, 0.8586], ["N", "2i", 0.2169, 0.9882, 0.0954], ["N", "2i", 0.352, 1.0072, 0.2587], ["N", "2i", 0.3594, 0.7993, 0.6936], ["H", "2i", 0.0894, 0.1909, 0.4825], ["H", "2i", 0.087, 0.1808, 0.2254], ["H", "2i", 0.1055, 0.5457, 0.7271], ["H", "2i", 0.154, 0.4603, 0.3673], ["H", "2i", -0.0224, 0.928, 0.5764], ["H", "2i", 0.1825, 0.2885, 0.9486], ["H", "2i", 0.2318, 0.7011, 0.2401], ["H", "2i", 0.1925, 0.0707, 0.7197], ["H", "2i", 0.2294, 0.6886, 0.4828], ["H", "2i", 0.2519, 0.5777, 0.9421], ["H", "2i", 0.3711, 0.0491, 0.3407], ["H", "2i", 0.3783, 0.4986, 0.4921], ["H", "2i", 0.4007, 0.2013, 0.7714], ["H", "2i", 0.4326, 0.7755, 0.0194], ["H", "2i", 0.4252, 0.8194, 0.612], ["H", "2i", 0.4776, 0.5095, 0.7311], ["Cl", "2i", 0.315, 0.2213, 0.5056]], "relaxed_in": "r²SCAN+rVV10", "starting_structure": "a measured one from the Crystallography Open Database"}, "ground_state": {"method": "r²SCAN+rVV10", "program": "dft", "energy_above_hull_meV_per_atom": 159}, "notes_on_the_results": {"notes": ["The crystal's relaxation moved far from the starting structure.", "Its volume ends 7% smaller and its cell's b ends 9% shorter than in the measured structure from which it began. The calculation leaves out thermal and zero-point expansion.", "The magnetic order is undecided, since the lowest states are too close to rank with confidence. One of them has opposed spins and no net moment, and the values are for another. The spins lie 8.3 Å or more apart and hardly couple, so they would be paramagnetic at all but the lowest temperatures.", "This is the lowest state found from 13 collinear starts. With the full k-points, and relaxed only where that promised a gain, the best other state, in which the share of Co–Co pairs that are opposed is all at 8.26 Å, none at 8.67 Å and all at 10.42 Å, lies within 0.1 meV per Co of it.", "Other spin states of Co were relaxed from the one that is given, of a net 3 μB per Co, with any net moment held. They kept its symmetry, so another distortion could lower them. The state of 1 μB lies 20 meV per Co higher."]}}